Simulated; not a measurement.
{"formula": "Ba2Sr3As3", "space_group": "P6_3/mcm", "property": "Bader charges", "method": {"name": "r²SCAN+rVV10, with Bader's analysis of the density", "program": "our DFT code", "known_error": "In our tests on over 100 crystals, our DFT code's and VASP's mean charges of an element differed by 0.01 e in the median, and by about 0.3 e at most, in perchlorates, where our DFT code's match a calculation with all the electrons."}, "notes": ["A Bader charge is not an oxidation state: in a salt it's usually smaller, and in an alloy it also counts how the atoms share the space.", "Our own script averages the atoms' charges, and gives any maximum of the density on a bond between two like atoms of a non-metal or metalloid to those atoms.", "Electrons between the atoms, as in an electride, count as an atom's unless the density has a maximum there."], "caution": "The crystal's structure or ground state is in some doubt; see the notes after the results.", "values": {"mean_charges_e": {"Ba": 1.23, "Sr": 1.29, "As": -2.0}, "mean_basin_volumes_Å3": {"Ba": 27.8, "Sr": 24.4, "As": 45.0}, "electrons_outside_the_atoms_per_formula_unit": 0.33}, "structure": {"cell": {"a": 9.171, "c": 7.478}, "sites": [["Ba", "4d", "1/3", "2/3", 0], ["Sr", "6g", 0.2552, 0, 0.25], ["As", "6g", 0.6139, 0, 0.25]], "relaxed_in": "r²SCAN+rVV10", "starting_structure": "a calculated one from the Alexandria database"}, "ground_state": {"method": "r²SCAN+rVV10", "program": "our DFT code", "energy_above_hull_meV_per_atom": 20, "magnetic_order": "ferromagnetic", "kind_of_order_is_decided_in_this_method": false}, "notes_on_the_results": {"notes": ["The density has maxima away from the nuclei, whose 0.33 electrons per formula unit belong to no atom.", "The basins leave out 3% of the cell, where the density is under 0.001 electrons per bohr³ or belongs to no atom.", "The remaining notes are on the crystal's structure and ground state.", "The magnetic order is undecided, since a rougher run with opposed spins, which are slight within the atomic spheres, ended near or below parallel spins and wasn't followed up. DFT often gives a metal weak moments that the real one lacks, so this one's may not be real."]}, "run_times": {"this_property": ["Our DFT code, r²SCAN+rVV10 single point with Bader charges (16 atoms, 252 k-points, spin-polarised): 60 s on 16 vCPUs (AMD EPYC)."]}}